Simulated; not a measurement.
{"formula": "C12H14N4S2", "space_group": "P-1", "property": "electric field gradients and quadrupole couplings", "method": {"name": "r²SCAN+rVV10", "program": "dft", "known_error": "In our tests on 74 crystals, 83 quadrupole couplings of various elements lay typically 10% from the measured ones, and within 25% four times in five, though small ones can be far off."}, "notes": ["The gradients are for atoms at rest. Vzz is the tensor's principal value of largest size. A coupling is the size of eQVzz/h, for the isotope's tabulated quadrupole moment Q (Stone, IAEA, INDC(NDS)-0833, 2021). A site's number counts its element's sites in the structure's order.", "Our tests had no ²H, and no ¹⁴N in a molecule. Where water or a CH₃, NH₃ or NH₄ group turns, a measured coupling is an average, and can be far smaller.", "The remaining notes are on the crystal's structure and ground state.", "In a crystal of molecules, the gap in r²SCAN+rVV10 was typically 35 to 45% narrower than by G₀W₀ in our tests."], "caution": "Some of these results are doubtful; see the notes after them.", "values": {"sites": {"C1": {"Vzz_1e21_V_per_m2": 2.06, "asymmetry": 0.27}, "C2": {"Vzz_1e21_V_per_m2": 2.5, "asymmetry": 0.18}, "C3": {"Vzz_1e21_V_per_m2": 3.69, "asymmetry": 0.57}, "C4": {"Vzz_1e21_V_per_m2": 3.94, "asymmetry": 0.52}, "C5": {"Vzz_1e21_V_per_m2": 2.78, "asymmetry": 0.31}, "C6": {"Vzz_1e21_V_per_m2": 0.65, "asymmetry": 0.96}, "H1": {"Vzz_1e21_V_per_m2": 2.92, "asymmetry": 0.07, "isotope": "2H", "quadrupole_coupling_size_MHz": 0.202, "highest_NQR_line_MHz": 0.155}, "H2": {"Vzz_1e21_V_per_m2": 2.74, "asymmetry": 0.03, "isotope": "2H", "quadrupole_coupling_size_MHz": 0.189, "highest_NQR_line_MHz": 0.143}, "H3": {"Vzz_1e21_V_per_m2": 2.66, "asymmetry": 0.06, "isotope": "2H", "quadrupole_coupling_size_MHz": 0.184, "highest_NQR_line_MHz": 0.141}, "H4": {"Vzz_1e21_V_per_m2": 2.73, "asymmetry": 0.03, "isotope": "2H", "quadrupole_coupling_size_MHz": 0.188, "highest_NQR_line_MHz": 0.142}, "H5": {"Vzz_1e21_V_per_m2": 2.71, "asymmetry": 0.04, "isotope": "2H", "quadrupole_coupling_size_MHz": 0.187, "highest_NQR_line_MHz": 0.142}, "H6": {"Vzz_1e21_V_per_m2": 2.65, "asymmetry": 0.06, "isotope": "2H", "quadrupole_coupling_size_MHz": 0.183, "highest_NQR_line_MHz": 0.14}, "H7": {"Vzz_1e21_V_per_m2": 2.65, "asymmetry": 0.05, "isotope": "2H", "quadrupole_coupling_size_MHz": 0.183, "highest_NQR_line_MHz": 0.14}, "N1": {"Vzz_1e21_V_per_m2": -9.04, "asymmetry": 0.15, "Vzz_axis": "at 57° to its shortest bond (to C)", "isotope": "14N", "quadrupole_coupling_size_MHz": 4.47, "highest_NQR_line_MHz": 3.52}, "N2": {"Vzz_1e21_V_per_m2": -9.12, "asymmetry": 0.11, "Vzz_axis": "at 58° to its shortest bond (to C)", "isotope": "14N", "quadrupole_coupling_size_MHz": 4.51, "highest_NQR_line_MHz": 3.5}, "S": {"Vzz_1e21_V_per_m2": -21.0, "asymmetry": 0.87, "isotope": "33S", "quadrupole_coupling_size_MHz": 35.2, "highest_NQR_line_MHz": 19.7}}}, "structure": {"cell": {"a": 5.301, "b": 7.508, "c": 8.177, "alpha": 85.84, "beta": 85.04, "gamma": 78.4}, "sites": [["C", "2i", 0.011, 0.2853, 0.1635], ["C", "2i", 0.014, 0.7763, 0.1501], ["C", "2i", 0.202, 0.1499, 0.934], ["C", "2i", 0.2191, 0.6705, 0.062], ["C", "2i", 0.3299, 0.2396, 0.4231], ["C", "2i", 0.3662, 0.0371, 0.4703], ["H", "2i", 0.0248, 0.7991, 0.2781], ["H", "2i", 0.2189, 0.0103, 0.566], ["H", "2i", 0.3692, 0.0618, 0.8759], ["H", "2i", 0.3377, 0.965, 0.3638], ["H", "2i", 0.3586, 0.3159, 0.5267], ["H", "2i", 0.3964, 0.607, 0.1181], ["H", "2i", 0.4647, 0.2682, 0.3204], ["N", "2i", 0.2092, 0.639, 0.9049], ["N", "2i", 0.2174, 0.18, 0.0919], ["S", "2i", 0.0077, 0.3423, 0.368]], "relaxed_in": "r²SCAN+rVV10", "starting_structure": "a measured one from the Crystallography Open Database"}, "ground_state": {"method": "r²SCAN+rVV10", "program": "dft", "energy_above_hull_meV_per_atom": 216, "magnetic_order": "none"}, "notes_on_the_results": {"notes": ["By Löwdin's projections, N1's p orbital along the axis of Vzz holds 1.61 electrons, and the two across it 1.15 each on average; N2's p orbital along the axis of Vzz holds 1.61 electrons, and the two across it 1.16 each on average. These counts move charge from anions to cations, so they compare only between sites with like neighbours, and to about 0.03 electron. In our tests such counts followed large changes of a gradient, but not always those of about 10%.", "Where the asymmetry is near 1, Vzz's sign and axis say little.", "The remaining notes are on the crystal's structure and ground state.", "Its volume ends 7% smaller than in the measured structure from which it began. The calculation leaves out thermal and zero-point expansion."]}, "run_times": {"this_property": ["r²SCAN+rVV10 single point with electric field gradients (32 atoms, 126 k-points): 10 s on 16 vCPUs (AMD EPYC).", "r²SCAN+rVV10 single point (32 atoms, 126 k-points): 22 s on 16 vCPUs (AMD EPYC).", "Together these used 8.5 vCPU-minutes."]}}